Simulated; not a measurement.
{"formula": "MgF2", "space_group": "P4_2/mnm", "property": "core-level binding energy in X-ray photoemission", "of": {"line": "Mg 2p3/2"}, "method": {"name": "HSE06 without the valence electrons' spin–orbit coupling, with a core electron taken out of one atom in a supercell of 48 atoms, and the valence electrons relaxed (ΔSCF)", "program": "dft", "known_error": "In our tests without moments, this calculation in HSE06 missed 25 measured lines of B to Ti by 0.45 eV on average, mostly on the low side."}, "notes": ["The hole leaves the supercell charged. The DFT code adds 1.33 eV for its periodic images, with the electrons' permittivity of 1.9 to 2.0 that it gives in r²SCAN.", "Counted from the valence band's top, an energy tells as much of that top as of the atom's charge, and a spectrum that is counted from the Fermi level would lie higher.", "The energies are the calculation's own, with no measured line to set their scale. In the supercell, the DFT code's search for a lower state of the electrons was off. Satellites, vibrations and surfaces are left out.", "The remaining notes are on the crystal's structure and ground state.", "The gap of a halide in r²SCAN is typically 25 to 35% too narrow, by our tests."], "values": {"binding_energy_from_the_valence_band_top_eV": 45.86, "counted_from": "the valence band's top"}, "structure": {"cell": {"a": 4.622, "c": 3.046}, "sites": [["Mg", "2a", 0, 0, 0], ["F", "4f", 0.3029, 0.3029, 0]], "relaxed_in": "r²SCAN", "starting_structure": "a measured one from the Crystallography Open Database"}, "ground_state": {"method": "r²SCAN", "program": "dft", "energy_above_hull_meV_per_atom": 0, "magnetic_order": "none"}, "notes_on_the_results": {"notes": ["The same calculation in plain r²SCAN gives 48.24 eV. Part of that difference is the core's own, and alike in all of the element's crystals."]}, "run_times": {"this_property": ["HSE06 single point (6 atoms, 64 k-points): 6 s on 16 vCPUs (AMD EPYC).", "r²SCAN DFPT permittivity and Born charges with their ground state (6 atoms, 128 k-points, 128-point k-mesh for the density and further k-points of its own for the field's response): 6 s on 4 vCPUs (AMD EPYC).", "pydefect, image-charge correction: 2 s on 4 vCPUs (AMD EPYC).", "HSE06 ΔSCF core-level binding energy from a ground state and a spin-polarised core-hole run (48 atoms, 2×2×2 k-mesh): 3.9 min on 16 vCPUs (Intel Xeon).", "r²SCAN single point (6 atoms, 64 k-points): 4 s on 4 vCPUs (AMD EPYC).", "r²SCAN ΔSCF core-level binding energy from a ground state and a spin-polarised core-hole run (48 atoms, 2×2×2 k-mesh): 21 s on 16 vCPUs (AMD EPYC).", "Together these used 70 vCPU-minutes."]}}